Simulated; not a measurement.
{"formula": "Pa4CmO10", "space_group": "R-3m", "property": "relaxed structure and formation energy", "method": {"name": "r²SCAN", "program": "dft", "known_error": "On compounds of Pa to Cm in our tests, with or without rVV10, it missed over 50 measured formation enthalpies by 0.07 to 0.08 eV per atom and 147 volumes by 2.2% on average."}, "notes": ["DFT took every step of the relaxation. No distortion of lower symmetry was looked for, except any that an order of spins or orbitals brings, so the crystal may be unstable against one.", "The values with spin–orbit coupling rest on a further run, with no atom moved and the spins started along c. All the others leave it out. With Pa to Cm we haven't tested the coupling's effect on the formation energy against measurement, and it can differ much between functionals and between programs.", "The hull is built from a list of measured and predicted phases of these elements, in the same method. Most of those were relaxed by a learned potential and then loosely by DFT, which in a few left the potential's cell as it was.", "In our tests the cohesive energies of Th to Cm missed by up to 1 eV per atom.", "The density takes Cm's mass number as 247.", "The states at the Fermi level are averaged over about 0.1 eV.", "A label such as Pa1 counts that element's sites, in the structure's order.", "Nearly all the compounds of Cm from which the hull is built are copies of like elements' compounds, so a missing competing phase is likelier than usual.", "Few compounds of Pa have been made, so a missing competing phase is likelier than usual.", "A partly filled 5f shell has several states in r²SCAN, and a calculation can end in one that is up to 0.1 eV per atom above the lowest, with another gap and another ranking of the magnetic orders.", "The moments on protactinium are the spins alone, without the orbital moment, which opposes the spin and is usually as large or larger. The real moments on protactinium, and their order, may be quite different, or they may vanish.", "r²SCAN can give a metal moments that are too large, or that the real one lacks, and can choose the wrong order."], "caution": "Some of these results are doubtful; see the notes after them.", "structure": {"cell": {"a": 3.865, "c": 47.259}, "sites": [["Pa", "6c", 0, 0, 0.1999], ["Pa", "6c", 0, 0, 0.3996], ["Cm", "3a", 0, 0, 0], ["O", "6c", 0, 0, 0.0531], ["O", "6c", 0, 0, 0.1499], ["O", "6c", 0, 0, 0.2494], ["O", "6c", 0, 0, 0.3534], ["O", "6c", 0, 0, 0.4496]], "relaxed_in": "r²SCAN", "before_relaxation": {"source": "a guess, made by putting other elements into another crystal's structure, with its cell estimated from like compounds, by learned potentials and a fit to DFT's volumes", "space_group": "R-3m", "cell": {"a": 3.878, "c": 47.215}, "sites": [["Pa", "6c", 0, 0, 0.1998], ["Pa", "6c", 0, 0, 0.4], ["Cm", "3a", 0, 0, 0], ["O", "6c", 0, 0, 0.0535], ["O", "6c", 0, 0, 0.15], ["O", "6c", 0, 0, 0.2489], ["O", "6c", 0, 0, 0.3537], ["O", "6c", 0, 0, 0.4506]]}}, "values": {"formation_energy_eV_per_atom": -3.851, "energy_above_hull_meV_per_atom": 16, "cohesive_energy_eV_per_atom": 7.7, "band_gap_eV": 0.0, "states_at_fermi_level_per_eV_per_atom": 0.4, "unenhanced_sommerfeld_coefficient_mJ_per_K2_per_mol_of_atoms": 0.95, "density_g_per_cm3": 10.84, "volume_Å3_per_atom": 13.59, "magnetic_order": "antiferromagnetic", "kind_of_order_is_decided_in_this_method": false, "net_moment_μB_per_formula_unit": 0.0, "formation_energy_with_spin_orbit_eV_per_atom": -3.867, "band_gap_with_spin_orbit_eV": 0.0, "states_at_fermi_level_with_spin_orbit_per_eV_per_atom": 0.61, "dimensions_of_bonding": 3, "is_polar": false, "nearest_neighbours_Å": {"Pa–O": 2.18, "Cm–O": 2.42}, "neighbours": {"Pa1": "8 O (1 at 2.34, 4 at 2.36 and 3 at 2.37 Å) [PaO₈ cube]", "Pa2": "8 O at 2.18 to 2.38 Å [PaO₈ cube]", "Cm": "8 O (6 at 2.42 and 2 at 2.51 Å) [CmO₈ cube]", "O1": "3 Pa at 2.32 Å and 1 Cm at 2.51 Å", "O2, O3 and O5": "4 Pa at 2.34 to 2.38 Å", "O4": "1 Pa at 2.18 Å and 3 Cm at 2.42 Å"}, "shortest_distances_of_other_pairs_Å": {"Pa–Cm": 3.85, "Pa–Pa": 3.86, "Cm–Cm": 3.87}}, "notes_on_the_results": {"notes": ["Through its 8 O, Pa1 shares edges with 12 Pa. Through its 8 O, Pa2 shares edges with 9 Pa and 3 Cm. Through its 8 O, Cm shares edges with 6 Pa and 6 Cm.", "The formation energy is relative to tetragonal Pa, antiferromagnetic distorted double hcp Cm and O₂ molecules.", "The crystal lies 16 meV per atom above another structure of this formula, one built by analogy in space group I4/m. That structure has a formation energy of −3.867 eV per atom and 13.6 Å³ per atom, and is listed with 15 atoms in its primitive cell. On its own mesh of k-points, that structure's gap is zero in r²SCAN (a full calculation may find another magnetic order, and a gap that differs by about 1 eV).", "The relaxed crystal is itself among the listed phases, one built by analogy with a form of NdPa₄O₁₀.", "Protactinium and curium have no stable isotopes, so this crystal is radioactive.", "The magnetic order is undecided, since the lowest states are too close to rank with confidence.", "r²SCAN puts the filled 5f levels of protactinium too high and the empty ones too low, which can close a gap. Such salts are usually insulators, so the real crystal may well have a gap.", "Spin–orbit coupling's change in the states at the Fermi level is so large that it may come from a sharp peak in the density of states, and is then unreliable.", "The lowest mixture of other formulas isn't listed, since one of its compounds is held out so that predictions can be checked on it. It counts in the hull as any other does."]}, "run_times": {"relaxation_and_ground_state": ["r²SCAN single point, 7 runs (15 atoms, spin-polarised): from 39 s (49 k-points) to 98 s (128 k-points, light settings) on 4 vCPUs (Intel Xeon), summing to 8.3 min.", "r²SCAN single point, 17 runs (spin-polarised): from 34 s to 8.8 min (both of those: 30 atoms, 64 k-points, light settings) on 16 vCPUs, summing to 28 min.", "r²SCAN single point, 2 runs (60 atoms, 128 k-points, spin-polarised, light settings): 20 to 22 min each on 32 vCPUs.", "r²SCAN relaxation, 7 runs (spin-polarised): from 53 s (15 atoms, 200 k-points, 7 steps) to 17 min (30 atoms, 100 k-points, 15 steps) on 16 vCPUs, summing to 38 min.", "r²SCAN single point with band energies (30 atoms, 289 k-points, bands at 83 k-points, spin-polarised): 2.9 min on 16 vCPUs (Intel Xeon).", "r²SCAN single point with density of states (30 atoms, 64 k-points, 512-point k-mesh for the density of states, spin-polarised): 25 s on 16 vCPUs (AMD EPYC).", "r²SCAN+SOC single point with density of states (30 atoms, 64 k-points, 512-point k-mesh for the density of states): 16 min on 16 vCPUs (Intel Xeon).", "Together these used 46 vCPU-hours."]}}